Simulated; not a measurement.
{"formula": "NaGaCl4", "space_group": "P2_12_12_1", "property": "barrier to an ion's migration", "of": {"ion": "Na", "charge": 1, "mechanism": "interstitial", "path": "the easiest that leads in all three directions"}, "method": {"name": "r²SCAN+rVV10 in a supercell, on paths from nudged elastic bands in the learned potential PET-MAD", "program": "The DFT code, with UPET 0.3.1 and ASE 3.30 for the paths", "known_error": "For insulators' own interstitials we have compared only four barriers with measurements, and plain r²SCAN was 0.2 to 0.4 eV too low for F in three fluorites, and 0.06 for Ag in AgBr."}, "notes": ["The barrier is the least energy, above the lowest form of one isolated interstitial, at which the hops that were found join into one network in three directions. The energy to make the interstitial, its binding to other defects, and zero-point motion are left out.", "The supercell has 48 atoms and repeats every 11.5 Å, with the crystal's lattice held. The interstitial is made by adding Na⁺, against a uniform background charge, so no polaron goes with it.", "The potential's own figures, the hops' lengths, the neighbours at the saddle and the size corrections come from structures that the learned potential PET-MAD relaxed and DFT didn't. The potential was trained on r²SCAN, and has no notion of charge.", "Each energy has its own size correction, for the strain between the defect and its periodic copies, which the potential finds in a cell of 288 atoms.", "The search follows a limited number of forms and hops, and can miss a lower path.", "Fixed settings of the search for hops, unless a run says otherwise: BFGS relaxes the defect's forms to 0.015 eV/Å or for 150 steps, whichever comes first. Each hop is first relaxed halfway along, in up to 5 of the roomiest ways past the atoms in between. Only hops that may bear on a barrier, and a few more, get a band, by one of those ways. Another way gets one only if its middle lies below that band's top, so a lower way can be missed. A band starts with 5 to 9 images between its ends, and has springs of 1 eV/Å² and the improved tangent. FIRE moves it to 0.3 eV/Å or for 25 steps, and then, with its top image climbing and looser limits for the others, to 0.04 eV/Å or for 80 steps. A band that passes a resting place is split there. A top image that hasn't settled is then moved on its own, by BFGS. A hop is given up if its ends relax to other places, if over 0.12 eV/Å is left on its top image, or if an atom jumps over 2.2 Å between images. In a larger cell BFGS relaxes each form and saddle to 0.01 eV/Å or for 110 steps, with a saddle kept from moving along its unstable mode, or along its band if none is found. It counts as lost there if its fastest atom's distance to one of its 4 nearest neighbours changes by over 0.3 Å. Any band still running 120 minutes into the search is stopped, and so is any relaxation at 180 minutes.", "Fixed settings of the denser bands in PET-MAD: up to 12 hops that still have no saddle, and may decide the easiest path or the barrier that was asked for, get such bands from two starts, and keep the lower. Those have 7 to 35 images between their ends, whatever number the run has set, and springs of 5 eV/Å². FIRE moves them whole for up to 250 steps, and only then do their top images climb, by BFGS. They are given up 220 minutes into the search, and in this potential the search's other two limits on time are 180 minutes longer than usual.", "Fixed settings of DFT's correction of a hop: it takes up to 10 quasi-Newton steps, which start from the potential's force constants and move no atom over 0.2 Å. They end once the next is predicted to change the energy by under 0.02 eV, or 0.06 after the last that is allowed, and that change is added. A saddle whose first forces reach 0.15 eV/Å (rms) is also tested by a step off it, if any step is left.", "The remaining notes are on the crystal's structure and ground state.", "The gap of a halide in r²SCAN+rVV10 is typically 25 to 35% too narrow, by our tests."], "caution": "Some of these results are doubtful; see the notes after them.", "structure": {"cell": {"a": 6.125, "b": 9.675, "c": 10.06}, "sites": [["Na", "4a", 0.0594, 0.0373, 0.3684], ["Ga", "4a", 0.0339, 0.7369, 0.7128], ["Cl", "4a", 0.1371, 0.5586, 0.5966], ["Cl", "4a", 0.1722, 0.7293, 0.913], ["Cl", "4a", 0.1751, 0.9246, 0.6245], ["Cl", "4a", 0.1769, 0.7568, 0.2844]], "relaxed_in": "r²SCAN+rVV10", "starting_structure": "a calculated one from the Materials Project"}, "values": {"barrier_in_all_three_directions_eV": 0.55, "hops_calculated_in_DFT": [{"between": "form A and form C", "atoms_move_in_step": false, "atoms_move_by_Å": [3.17, 2.76], "saddle_above_the_lowest_form_eV": 0.5}, {"between": "form A and form C", "atoms_move_in_step": false, "atoms_move_by_Å": [3.86, 2.76], "saddle_above_the_lowest_form_eV": 0.55}, {"between": "form A and form C", "length_Å": 3.0, "saddle_above_the_lowest_form_eV": 0.55}, {"between": "form B and form C", "atoms_move_in_step": false, "atoms_move_by_Å": [3.14, 2.0], "saddle_above_the_lowest_form_eV": 0.56}], "energy_above_the_lowest_form_eV": {"form B": 0.0, "form A": 0.02, "form C": 0.45}, "neighbours_of_the_ion_that_moves_farthest": {"at_the_limiting_saddle": "3 Cl at 2.53 to 2.62 Å, 1 more Cl at 3.00 Å and 2 Ga at 3.16 to 3.67 Å", "nearest_other_atom_there": "Cl at 3.66 Å", "nearest_Cl_there_had_they_not_moved": "1.85 to 2.49 Å", "nearest_Cl_when_it_is_on_its_lattice_site": "7 at 2.77 to 3.21 Å"}, "size_correction_in_the_barrier_eV": 0.05, "by_the_learned_potential_alone": {"barrier_in_all_three_directions_eV": 0.56, "energies_along_the_limiting_hop_without_size_correction_eV": [0.0, 0.25, 0.2, 0.11, 0.1, 0.19, 0.3, 0.54, 0.39], "limiting_hop_bows_by_Å": 2.6}}, "ground_state": {"method": "r²SCAN+rVV10", "program": "dft", "energy_above_hull_meV_per_atom": 0, "magnetic_order": "none"}, "notes_on_the_results": {"notes": ["As the potential relaxes it, without DFT, the interstitial can rest in several forms. Form A is at (0.05, 0.45, 0.38), with 5 Cl at 2.67 to 3.05 Å, 2 more Cl at 3.13 to 3.26 Å, 2 Ga at 3.69 to 4.26 Å and 1 Na at 3.37 Å. Form B, which is 0.03 eV lower, is a pair of Na atoms 5.05 Å apart, in place of one on a site of Na. Form C, which is 0.41 eV higher, is at (0.07, 0.24, 0.03), with 6 Cl at 2.59 to 2.89 Å and 2 Ga at 2.86 to 3.26 Å.", "The path passes a resting place that DFT didn't calculate, and that the potential, on a structure that it alone relaxed, puts within 0.10 eV of the lowest form. If DFT had it lower than that form, the barrier would be higher by the difference. For the lowest interstitial, the limiting saddle, the other forms and the other saddles, DFT's energy is that of a structure which the potential relaxed and DFT didn't, since DFT's forces on it were already small. The path also needs 2 other kinds of hop, with lower saddles, which this calculation left to the potential. As the potential relaxes it, the path of the 0.55 eV hop bows 2.6 Å, so there may be other ways between its ends, which weren't followed.", "In the potential, and before any correction for the cell's size, the limiting hop has a resting place on the way, 0.44 eV below the saddle.", "On the potential's interstitial and saddle, r²SCAN+rVV10 found forces of 0.07 eV/Å (rms), for which the change from relaxing, under 0.02 eV, was only estimated.", "Of 11 candidate hops, the potential has a finished band for 8. The search dropped 2 of the 11 beforehand, for lying over about 5 eV halfway or for sliding to another resting place. With no correction for the cell's size, it has the limiting hop's top at 0.54 eV. The lowest hops that this calculation left to the potential are one from form B to form A, in which 2 atoms move together, by 2.00 and 0.78 Å, with its top at 0.07 eV; one from form B to form A, in which 2 atoms move together, by 3.22 and 0.81 Å, at 0.18 eV; one from form A to form C, of 4.06 Å, at 0.69 eV. Those with no finished band include one from form A to form C, of 4.16 Å, whose roughly relaxed middle lies at 1.12 eV.", "The easiest path, which crosses the crystal along c, takes 0.16 eV, by a calculation that rests partly on structures which only the potential relaxed.", "To the potential this lattice is squeezed, with a mean pressure of 0.6 GPa, which can shift its own values.", "In the supercell the potential has 0.18 eV for the saddle that limits its own easiest path, and on the same structures, with no atom moved, a second potential, PET-OMat, has 0.17 eV."]}, "run_times": {"this_property": ["The learned potential PET-MAD, relaxations and nudged elastic bands for an interstitial's hops, then single points of the smaller cell in PET-OMat (49 atoms, at least 8 paths, minima and saddles relaxed again with 289 atoms): 11 min on 16 vCPUs (AMD EPYC).", "The learned potential PET-MAD, finite-difference Hessian to precondition DFT's steps, 7 runs (49 atoms): 24 to 29 s each on 4 vCPUs (Intel Xeon), summing to 3.1 min.", "r²SCAN+rVV10 single point, 7 runs (49 atoms, 1 k-point, charged cell): 22 to 27 s each on 4 vCPUs (Intel Xeon), summing to 2.7 min.", "Together these used 3.3 vCPU-hours."]}}